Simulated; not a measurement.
{"formula": "La2Pt4AgSi3", "space_group": "P-4m2", "property": "Bader charges", "method": {"name": "r²SCAN, with Bader's analysis of the density", "program": "our DFT code", "known_error": "In our tests on over 100 crystals, our DFT code's and VASP's mean charges of an element differed by 0.01 e in the median, and by about 0.3 e at most, in perchlorates, where our DFT code's match a calculation with all the electrons."}, "notes": ["Sites are numbered by element in the order of the structure's list, and are given only where an element's atoms differ by 0.05 e or more.", "A Bader charge is not an oxidation state: in a salt it's usually smaller, and in an alloy it also counts how the atoms share the space.", "Our own script averages the atoms' charges, and gives any maximum of the density on a bond between two like atoms of a non-metal or metalloid to those atoms.", "Electrons between the atoms, as in an electride, count as an atom's unless the density has a maximum there.", "The values leave out spin–orbit coupling."], "structure": {"cell": {"a": 4.329, "c": 10.133}, "sites": [["La", "2g", 0, 0.5, 0.254], ["Pt", "1a", 0, 0, 0], ["Pt", "1b", 0.5, 0.5, 0], ["Pt", "2g", 0, 0.5, 0.6461], ["Ag", "1c", 0.5, 0.5, 0.5], ["Si", "1d", 0, 0, 0.5], ["Si", "2g", 0, 0.5, 0.8785]], "relaxed_in": "r²SCAN", "starting_structure": "a calculated one from the Alexandria database"}, "values": {"mean_charges_e": {"La": 1.69, "Pt": -1.35, "Ag": -0.07, "Si": 0.7}, "charges_of_unlike_sites_e": {"Pt1": -1.23, "Pt2": -1.27, "Pt3": -1.46, "Si1": 0.15, "Si2": 0.98}, "mean_basin_volumes_Å3": {"La": 20.3, "Pt": 23.3, "Ag": 16.9, "Si": 13.2}}, "ground_state": {"method": "r²SCAN", "program": "our DFT code", "energy_above_hull_meV_per_atom": 73, "magnetic_order": "none"}, "run_times": {"this_property": ["Our DFT code, r²SCAN single point with Bader charges (10 atoms, 486 k-points): 50 s on 4 vCPUs (AMD EPYC)."]}}